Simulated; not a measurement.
{"formula": "Ag2InS3", "space_group": "Cc", "property": "electric field gradients and quadrupole couplings", "method": {"name": "r²SCAN", "program": "dft", "known_error": "In our tests on 74 crystals, 83 quadrupole couplings of various elements lay typically 10% from the measured ones, and within 25% four times in five, though small ones can be far off."}, "notes": ["The gradients are for atoms at rest. Vzz is the tensor's principal value of largest size. A coupling is the size of eQVzz/h, for the isotope's tabulated quadrupole moment Q (Stone, IAEA, INDC(NDS)-0833, 2021). A site's number counts its element's sites in the structure's order.", "Spin–orbit coupling is left out, which can move the gradients at and beside In. In our tests it moved some heavy elements' by next to nothing, and Bi's in Bi₂Se₃ by over half."], "caution": "Some of these results are doubtful; see the notes after them.", "structure": {"cell": {"a": 7.056, "b": 12.339, "c": 6.973, "beta": 108.89}, "sites": [["Ag", "4a", 0, 0.0836, 0], ["Ag", "4a", 0.0159, 0.2502, 0.5027], ["In", "4a", 0.0205, 0.415, 0.0116], ["S", "4a", 0.3881, 0.0804, 0.133], ["S", "4a", 0.3893, 0.2487, 0.627], ["S", "4a", 0.3894, 0.4155, 0.1262]], "relaxed_in": "r²SCAN", "starting_structure": "a calculated one from the Open Quantum Materials Database"}, "values": {"sites": {"Ag1": {"Vzz_1e21_V_per_m2": -1.25, "asymmetry": 0.52}, "Ag2": {"Vzz_1e21_V_per_m2": 0.98, "asymmetry": 0.07}, "In": {"Vzz_1e21_V_per_m2": -3.42, "asymmetry": 0.89, "Vzz_axis": "at 32° to its shortest bond (to S)", "isotope": "115In", "quadrupole_coupling_size_MHz": 63.9, "highest_NQR_line_MHz": 9.93}, "S1": {"Vzz_1e21_V_per_m2": -5.84, "asymmetry": 0.74, "isotope": "33S", "quadrupole_coupling_size_MHz": 9.79, "highest_NQR_line_MHz": 5.32}, "S2": {"Vzz_1e21_V_per_m2": 3.77, "asymmetry": 0.53, "isotope": "33S", "quadrupole_coupling_size_MHz": 6.33, "highest_NQR_line_MHz": 3.31}, "S3": {"Vzz_1e21_V_per_m2": -3.51, "asymmetry": 0.91, "isotope": "33S", "quadrupole_coupling_size_MHz": 5.88, "highest_NQR_line_MHz": 3.32}}}, "ground_state": {"method": "r²SCAN", "program": "dft", "energy_above_hull_meV_per_atom": 78, "magnetic_order": "none"}, "notes_on_the_results": {"notes": ["By Löwdin's projections, In's p orbital along the axis of Vzz holds 0.52 electrons, and the two across it 0.51 each on average. These counts move charge from anions to cations, so they compare only between sites with like neighbours, and to about 0.03 electron. In our tests an imbalance of under 0.2 electron followed the gradient poorly.", "At Ag1, Ag2, S1, S2 and S3, a coarser mesh of k-points may change the gradient by up to a quarter, or by 0.04 × 10²¹ V/m² where it is small.", "Where the asymmetry is near 1, Vzz's sign and axis say little."]}, "run_times": {"this_property": ["r²SCAN single point with electric field gradients, 2 runs (12 atoms): 16 s (288 k-points) and 37 s (9×9×9 k-mesh) on 16 vCPUs (AMD EPYC).", "r²SCAN single point (12 atoms, 288 k-points): 28 s on 16 vCPUs (AMD EPYC).", "Together these used 22 vCPU-minutes."]}}